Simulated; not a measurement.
{"formula": "LaGaO3", "space_group": "R-3c", "property": "point defect", "of": {"defect": "Zr on La's site"}, "method": {"name": "HSE06 supercell at one k-point, with the atoms held where r²SCAN left them after a search in PBEsol, and corrected for its size", "program": "VASP 6.6.1, with our DFT code for the band gap and the permittivities, and pydefect 0.10.1 for the correction", "known_error": "Twenty donors' levels were 0.13 eV from measured ones on average, but the eight deeper than 0.1 eV were 0.3 off and the worst 1.2."}, "notes": ["Charges from +1 to −1 were calculated, in a supercell of 60 atoms whose images lie 9.5 Å apart. There, at one mean-value k-point, away from Γ, VASP relaxed ten defect structures with PBEsol, and then, with r²SCAN, the best at each charge that the defect held. A relaxation stops, often at its first step in the second functional, once it is predicted to gain under 4 meV more in the first or 8 meV in the second, and that gain is counted. One that runs out of steps may have up to 50 meV left. The size correction (after Kumagai and Oba) uses a static permittivity of 25 to 42 by axis.", "The remaining notes are on the crystal's structure and ground state.", "The gap in r²SCAN is typically 20 to 30% too narrow, by our tests."], "caution": "Some of these results are doubtful; see the notes after them.", "values": {"host_band_gap_eV": 5.47, "stable_charges": [1, 0], "further_charges_may_be_stable": true, "transition_levels": [{"charges": "+1/0", "above_valence_band_eV": 4.77, "below_conduction_band_eV": 0.7}]}, "structure": {"cell": {"a": 5.531, "c": 13.351}, "sites": [["La", "6a", 0, 0, 0.25], ["Ga", "6b", 0, 0, 0], ["O", "18e", 0.4389, 0, 0.25]], "relaxed_in": "r²SCAN", "starting_structure": "a calculated one from the Materials Project"}, "ground_state": {"method": "r²SCAN", "program": "our DFT code", "energy_above_hull_meV_per_atom": 0, "magnetic_order": "none"}, "notes_on_the_results": {"notes": ["VASP then ran HSE06 on two of the defect's structures and on the perfect cell, with the atoms held. Those are the states that were stable in r²SCAN or might become so, and the hybrid hasn't tested any other charge. The valence-band top is the perfect cell's highest level, moved by r²SCAN's step from its k-point to the true top, and the gap of 5.5 eV is HSE06's by our DFT code.", "As the Fermi level rises through the gap, the defect's charge goes from +1 to 0. (+1/0) lies 4.77 eV above the valence-band top and 0.70 eV below the conduction-band bottom. No negative state was found to be stable in the gap (but no starting structure put a second electron into the first one's distortion).", "Counting from the valence-band top, the study from r²SCAN's energies, in the same gap, has (+1/0) at 4.31 eV. That study's energy at a charge of 0 isn't plain r²SCAN's, whose self-interaction tends to spread a carrier. The trapped electron's energy is taken from its orbital, as calculated in the same structure without that carrier. Not all of that study's levels are settled.", "At a charge of +1, it has 7 O at 2.14 to 2.65 Å, where La had 9 O at 2.43 to 2.76 Å (of which 2 O are now 3.28 to 3.34 Å away), and lies 0.4 Å off the site. At a charge of 0, with one unpaired electron and 90% of the atoms' spin on one Zr, it has 6 O at 2.22 to 2.60 Å, where La had 9 O at 2.43 to 2.76 Å (of which 3 O are now 3.05 to 3.20 Å away).", "With self-interaction taken out, the study in r²SCAN traps an electron 1.17 eV from the conduction-band bottom, at a charge of 0. Methods can differ by half an eV or more on such a carrier, even on one structure.", "Where Zr has a partly filled d or f shell, its levels are less sure, since its structures and spins are r²SCAN's, and a hybrid too can misplace such a shell. Much of the conduction-band bottom lies on La, whose 4f levels r²SCAN misplaces, so the defect's levels are less sure than usual.", "Places off the site weren't searched at a charge of +1, and so small an ion may lie lower at one. Only the nearest neighbours are listed, so longer bonds may be left out.", "HSE06 often makes so wide a gap too narrow, by a few tenths of an eV or, in the widest, by over 2 eV, so levels may lie further from one edge or both than is given, and one just inside the true gap may be missed.", "Another form of this crystal is 1 meV per atom lower, so this one may be unstable to a distortion that this supercell can't hold."]}, "run_times": {"this_property": ["Our DFT code, r²SCAN single point (10 atoms, 80 k-points): 5 s on 4 vCPUs (AMD EPYC).", "Our DFT code, HSE06 single point with band energies (10 atoms, 50 k-points, bands at 1 k-point): 29 s on 16 vCPUs (AMD EPYC).", "Our DFT code, r²SCAN single point with band energies (10 atoms, 243 k-points, bands at 4 k-points): 6 s on 4 vCPUs (AMD EPYC).", "Our DFT code, r²SCAN DFPT Γ-point phonons, permittivity and Born charges with their ground state (10 atoms, 80 k-points, further k-points of its own for the field's response): 20 s on 16 vCPUs (AMD EPYC).", "pydefect, finite-size charge corrections, 17 runs: 1 to 3 s each on 4 vCPUs, summing to 41 s.", "Its runs, timed or not, include those on the perfect crystal, and the semilocal search for the defect's structures."]}}